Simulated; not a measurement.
{"formula": "K4SrPu3O12", "space_group": "Im-3m", "property": "a calculation that gave no result", "of": {"calculation": "the phonons' Boltzmann equation", "settings": {"functional": "r2SCAN", "temperature": 300, "grain": 100}}, "method": {"name": "the phonons' Boltzmann equation, for the crystal as relaxed in r²SCAN", "program": "dft"}, "notes": ["The remaining notes are on the crystal's structure and ground state.", "A partly filled 5f shell has several states in r²SCAN, and a calculation can end in one that is up to 0.1 eV per atom above the lowest, with another gap and another ranking of the magnetic orders.", "r²SCAN puts the filled 5f levels of plutonium too high and the empty ones too low, so the real gap may be much wider than r²SCAN's, as it was by 1.5 to 2 eV in our tests of three dioxides.", "The ground state's two gaps alone don't show whether spin–orbit coupling has inverted the bands.", "With spin–orbit coupling a gap in r²SCAN is usually too narrow, unless the bands are inverted, so it needn't be nearer the real one than the gap without.", "r²SCAN can choose the wrong magnetic order, or give one to a crystal that really has none."], "caution": "Some of these results are doubtful; see the notes after them.", "structure": {"cell": {"a": 8.609}, "sites": [["K", "8c", 0.25, 0.25, 0.25], ["Sr", "2a", 0, 0, 0], ["Pu", "6b", 0, 0.5, 0.5], ["O", "12d", 0.25, 0, 0.5], ["O", "12e", 0.2802, 0, 0]], "relaxed_in": "r²SCAN", "starting_structure": "a calculated one from the Alexandria database"}, "ground_state": {"method": "r²SCAN", "program": "dft", "energy_above_hull_meV_per_atom": 0, "magnetic_order": "ferromagnetic"}, "notes_on_the_results": {"notes": ["The conductivity isn't settled, since the fitted force constants miss the harmonic forces by 7.0%, where the limit is 5%. That is a failure of the fit, which in a magnet or a metal can come of the electrons changing their state as the atoms move.", "The remaining notes are on the crystal's structure and ground state.", "The ground state's moments on plutonium are the spins alone, without the orbital moments that spin–orbit coupling brings. The real moments on plutonium, and their order, may be quite different, or they may vanish."]}, "run_times": {"this_calculation": ["Drawing of randomly displaced supercells: 2 s on 4 vCPUs (AMD EPYC).", "r²SCAN single point, with its SCF unconverged, 25 runs (spin-polarised): from 12 min (80 atoms, 12 k-points) to 3.7 h (100 atoms, 36 k-points) on 16 vCPUs, summing to 20 h.", "r²SCAN single point, 28 runs (spin-polarised): from 13 min (60 atoms, 32 k-points) to 4.2 h (100 atoms, 36 k-points) on 32 vCPUs, summing to 24 h.", "r²SCAN single point, 10 runs (spin-polarised): from 9.9 min (80 atoms, 12 k-points) to 1.8 h (100 atoms, 36 k-points) on 16 vCPUs, summing to 5.9 h.", "PBEsol+U single point, 5 runs (20 atoms, spin-polarised): from 13 s (3×3×3 k-mesh, light settings) to 21 s (5×5×5 k-mesh) on 4 vCPUs (Intel Xeon), summing to 80 s.", "PBEsol+U search for the lowest filling of the orbitals, 2 runs (20 atoms, 2×2×2 k-mesh, spin-polarised, light settings): 8 s to 2.5 min each on 4 vCPUs (Intel Xeon).", "PBEsol+U relaxation (20 atoms, 3×3×3 k-mesh, spin-polarised, 5 steps): 57 s on 4 vCPUs (Intel Xeon).", "PBEsol+U single point with band energies, 2 runs (20 atoms, 5×5×5 k-mesh, spin-polarised): 12 s (bands at 20 k-points) and 16 s (bands at 21 k-points) on 16 vCPUs (Intel Xeon).", "PBEsol+U single point with band energies (20 atoms, 5×5×5 k-mesh, bands at 12 k-points, spin-polarised): 57 s on 4 vCPUs (Intel Xeon).", "PBEsol+U DFPT permittivity and Born charges with their ground state (20 atoms, 5×5×5 k-mesh, 6×6×6 k-mesh for the field's response in a reduced basis, spin-polarised): 2.2 min on 16 vCPUs (Intel Xeon).", "phono3py, harmonic phonons, after a fit of force constants to given forces (20 atoms, 343 q-points): 15 s on 16 vCPUs (AMD EPYC).", "Together these used 1177 vCPU-hours."]}}